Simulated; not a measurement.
{"formula": "P2O5", "space_group": "P4_12_12", "property": "orbital make-up of the electronic states", "method": {"name": "r²SCAN, with Löwdin's projections of the states", "program": "our DFT code", "known_error": "In our tests on 61 crystals, our DFT code and VASP agreed within 0.05 eV on a centre and 1 point on a share nine times in ten, but another choice of orbitals often changes a share by 10 to 60% of itself, and typically moves a centre by 0.1 eV, or by 0.3 for an early metal's d and 0.7 for a metal's p."}, "notes": ["Our DFT code projects the states on free atoms' orbitals, made orthogonal by Löwdin's method, and our own script averages over energy, so counts and shares are approximate.", "A shell's centre is the mean energy of the middle 80% of its filled states, over all its element's atoms, and its marks are the means around their 10% and 90% points. Its count includes its share of the bonds, so a formally empty shell has one too.", "Energies are from the valence-band top, and states are counted down to −12 eV. A shell may have gaps between its marks, so its centre is a mean and needn't be a level. Weight in a distant band can pull a mark far out, and the centre too.", "The shares of the highest filled and the lowest empty state are means over any states that are degenerate with them. Those within 0.3 eV can differ, since a flatter band nearby can outweigh that state.", "The remaining notes are on the crystal's structure and ground state.", "The gap in r²SCAN is typically 20 to 30% too narrow, by our tests."], "caution": "Some of these results are doubtful; see the notes after them.", "structure": {"cell": {"a": 8.019, "c": 4.352}, "sites": [["P", "4a", 0.0971, 0.0971, 0], ["P", "4a", 0.7165, 0.7165, 0], ["O", "4a", 0.4503, 0.4503, 0], ["O", "8b", 0.0313, 0.7574, 0.6628], ["O", "8b", 0.1608, 0.2577, 0.7625]], "relaxed_in": "r²SCAN", "starting_structure": "a guess, made by putting other elements into another crystal's structure, and relaxing or resizing it with learned potentials"}, "values": {"filled_shells": {"P 3p": {"electrons_per_atom": 1.1, "centre_eV": -7.64, "lower_mark_eV": -10.2, "upper_mark_eV": -3.8}, "O 2p": {"electrons_per_atom": 4.8, "centre_eV": -3.84, "lower_mark_eV": -8.5, "upper_mark_eV": -1.2}}, "shares_within_0.3_eV_of_the_valence_band_top_percent": {"O 2p": 98, "P 3p": 1, "the rest": 1}, "shares_within_0.3_eV_of_the_conduction_band_bottom_percent": {"O 2p": 16, "P 3p": 3, "the rest": 81}, "shares_of_the_highest_filled_state_percent": {"O 2p": 99, "the rest": 1}, "shares_of_the_lowest_empty_state_percent": {"O 2p": 15, "P 3p": 2, "the rest": 83}}, "ground_state": {"method": "r²SCAN", "program": "our DFT code", "energy_above_hull_meV_per_atom": 28, "magnetic_order": "none"}, "notes_on_the_results": {"notes": ["What a shell has below the lowest energy that is counted, as in the 2s bands of N, O and F, is left out, so its count can be short. That limit may run through a band here, so the marks and centres of P 3p may depend on it.", "The rest of the states lies in shells that aren't named, such as most elements' outer s, or in no orbital, as between the atoms. At the conduction-band bottom it is so large that the named shells are a poor description.", "The remaining notes are on the crystal's structure and ground state.", "The crystal's relaxation began in space group P2_12_12_1 with 28 atoms in the primitive cell, and ended within 0.03 Å of the higher symmetry of space group P4_12_12.", "The crystal lies 28 meV per atom above another structure of this formula, a measured one (COD 2003536) in space group Pnma, whose strongest bonds, judged by their lengths, form layers."]}, "run_times": {"this_property": ["Our DFT code, r²SCAN single point with density of states (28 atoms, 54 k-points, 637-point k-mesh for the density of states): 72 s on 16 vCPUs (Intel Xeon)."]}}